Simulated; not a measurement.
{"formula": "Ti3RuIr2", "space_group": "P4/mmm", "property": "plasma frequency and Fermi velocity", "method": {"name": "r²SCAN", "program": "The DFT code and BoltzTraP2 26.3.1", "known_error": "In our tests on 28 metals, its plasma frequencies missed the measured ones by 13% in the median and were mostly too high, most of all in the magnets Fe and FeSn, at 1.7 and 2.6 times the measured."}, "notes": ["BoltzTraP2 interpolated the bands from 540 irreducible k-points. The sums over the Fermi surface are at 300 K, without spin–orbit coupling. The plasma frequency is Drude's, unscreened. All electrons are taken to have one mean free path λ, which isn't calculated. Correlations that make electrons heavier are left out."], "values": {"plasma_frequency_eV": 4.67, "rms_fermi_velocity_1e5_m_per_s": 4.31, "resistivity_times_mean_free_path_1e-16_ohm_m2": 10.4, "lowest_plasma_frequency_eV": 4.07, "highest_plasma_frequency_eV": 5.68, "resistivity_times_mean_free_path_along_best_axis_1e-16_ohm_m2": 6.99, "resistivity_times_mean_free_path_along_worst_axis_1e-16_ohm_m2": 13.6}, "structure": {"cell": {"a": 2.99, "c": 9.895}, "sites": [["Ti", "1a", 0, 0, 0], ["Ti", "2g", 0, 0, 0.3421], ["Ru", "1d", 0.5, 0.5, 0.5], ["Ir", "2h", 0.5, 0.5, 0.1772]], "relaxed_in": "r²SCAN", "starting_structure": "a calculated one from the Alexandria database"}, "ground_state": {"method": "r²SCAN", "program": "dft", "energy_above_hull_meV_per_atom": 49, "magnetic_order": "none"}, "notes_on_the_results": {"notes": ["The plasma frequency is 4.07 eV in the ab plane and 5.68 along c, with a root mean square of 4.67. On their own k-mesh, these sums have 0.66 states per eV and atom at the Fermi level.", "The resistivity times λ is 13.6 × 10⁻¹⁶ Ω m² in the ab plane and 6.99 along c, with a harmonic mean of 10.4."]}, "run_times": {"this_property": ["r²SCAN single point with band energies, 4 runs (6 atoms, 486 k-points): from 8 s (bands at 90 k-points) to 25 s (bands at 320 k-points) on 4 vCPUs (AMD EPYC), summing to 67 s.", "r²SCAN single point with band energies (6 atoms, 486 k-points, bands at 540 k-points): 11 s on 16 vCPUs (AMD EPYC).", "BoltzTraP2, band interpolation and Boltzmann transport, 3 runs (6 atoms): from 8 s (7 bands, 90 irreducible k-points) to 9 s (9 bands, 540 irreducible k-points) on 4 vCPUs, summing to 26 s.", "Together these used 9.1 vCPU-minutes."]}}